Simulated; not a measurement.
{"formula": "NdAg2Ge2", "space_group": "I4/mmm", "property": "surface energy and work function", "of": {"face": "(1 0 1)", "termination": "half a plane of Nd, with Ag at 1.00 Å beneath it as cut"}, "method": {"name": "r²SCAN on a slab", "program": "our DFT code", "known_error": "In our r²SCAN tests, work functions were 0.2 eV too low on average and up to 0.7 (37 faces of 16 crystals), and five elements' mean surface energies within 21% of measurement; compounds' are untested."}, "notes": ["The surface stress is rough: in our test on one face of a metal, it went from 0.8 to 1.9 N/m with the mesh and the thickness.", "The cut leaves half of one plane on each side, and a face that ends in a whole plane can have very different values.", "The cut breaks 15.8 Nd–Ag (3.50 Å), 15.8 Nd–Ge (3.26 Å), 7.9 Ag–Ag (3.03 Å) and 7.9 Ag–Ge (2.64 Å) bonds per nm², for the two new faces together.", "The slab is bare and stoichiometric. A learned potential (PET-OMat) chose its cut and starting positions, from which r²SCAN relaxed it. A reconstruction may have been missed, and no other thickness was tried.", "The remaining notes are on the crystal's structure and ground state.", "Nd is calculated as trivalent, with its 4f electrons held in the core, so their moment and levels are left out. Its PAW file is pslibrary's, regenerated with an added f projector that was set by agreement with VASP."], "values": {"surface_energy_J_per_m2": 1.16, "work_function_eV": 2.8, "tensile_surface_stress_averaged_over_directions_N_per_m": 0.4, "outer_atoms_move_out_from_slab_middle_A": {"Nd": -0.42}}, "structure": {"cell": {"a": 4.285, "c": 11.049}, "sites": [["Nd", "2a", 0, 0, 0], ["Ag", "4d", 0, 0.5, 0.25], ["Ge", "4e", 0, 0, 0.39]], "relaxed_in": "r²SCAN", "starting_structure": "a calculated one from the Materials Project", "slab": {"atoms": 40, "thickness_A": 16.0, "surface_cell": {"a": 6.3, "b": 8.57, "gamma": 70.1}}}, "ground_state": {"method": "r²SCAN", "program": "our DFT code", "energy_above_hull_meV_per_atom": 0, "magnetic_order_without_4f_moments": "none"}, "notes_on_the_results": {"notes": ["Another cut of this face gives 1.23 J/m², as the mean of its two sides."]}, "run_times": {"this_property": ["The learned potential PET-OMat, first guess at the structure, which DFT may not use (5 atoms): 9 s on 4 vCPUs (AMD EPYC).", "The learned potential PET-OMat, screening and relaxations of candidate slabs, 3 runs (at most 112 atoms): from 25 s (1 face) to 1.8 min (12 faces) on 16 vCPUs (AMD EPYC), summing to 2.7 min.", "Our DFT code, r²SCAN relaxation in a fixed cell, 4 runs (cell with vacuum): from 44 s (30 atoms, 36 k-points, 5 steps) to 2.2 min (30 atoms, 45 k-points, 7 steps) on 16 vCPUs (Intel Xeon), summing to 5.6 min.", "Our DFT code, r²SCAN single point, 6 runs: from 23 s (10 atoms, 972 k-points) to 2.2 min (40 atoms, 63 k-points, cell with vacuum) on 16 vCPUs, summing to 6.1 min.", "Our DFT code, r²SCAN single point, 2 runs (5 atoms): 96 s (2,873 k-points) and 2.3 min (2,184 k-points) on 4 vCPUs (Intel Xeon).", "Together these used 4.1 vCPU-hours.", "These runs were for 4 cuts of its faces together."]}}